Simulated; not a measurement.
{"formula": "HoCuSi", "space_group": "P6_3/mmc", "property": "optical response and colour of a metal", "method": {"name": "r²SCAN", "program": "our DFT code", "known_error": "In our tests on 21 metals, its reflectance near 633 nm missed the measured one by 4 percentage points in the median, but by 19 to 28 in copper, TiN and AuAl₂, and in an earlier test by 38 in VN."}, "notes": ["The spectrum is that of independent particles, without local fields or spin–orbit coupling. The free electrons' damping isn't calculated, but taken as 0.1 eV. The transitions between bands are smeared by 0.1 eV, and their lifetimes, which would smooth peaks and dips, are left out.", "A reflectance is a flat surface's at normal incidence, and the colour is that of its mirror reflection in daylight. They and ε are means over polarisations. The film is free-standing and has that mean ε, and the sunlight is AM1.5G. The sphere is far smaller than the wavelength, and a value for a range is a mean over photon energy. The dip is the lowest clear local minimum from 390 to 750 nm, and its place is only rough.", "r²SCAN puts the filled d bands of Cu too high, so any transitions from them begin too low, in a true metal by some tenths of an eV. The 4f electrons of Ho are held in the core, so every transition from or to them is missing.", "The lowest plasmon is taken as the first energy at which ε₁ rises through zero with an ε₂ under 2, or under 5 if that zero is sharp. The strongest peak of energy loss can lie far higher. Over 8 eV ε₁ often grazes zero, so the plasmon can be many eV wide, and another zero could have counted. Its energy hasn't been tested against measurement.", "The remaining notes are on the crystal's structure and ground state.", "Ho is calculated as trivalent, with its 4f electrons held in the core, so their moment and levels are left out. Its PAW file is pslibrary's, regenerated with an added f projector that was set by agreement with VASP."], "caution": "The crystal's structure or ground state is in some doubt; see the notes after the results.", "values": {"unscreened_plasma_energy_of_free_electrons_eV": 2.98, "least_unscreened_plasma_energy_over_polarisations_eV": 2.18, "polarisation_of_plasmon_and_onset": "across c", "lowest_plasmon_eV": 15.41, "interband_onset_eV": null, "reflectance_percent": {"450 nm": 31, "550 nm": 52, "633 nm": 63, "650 nm": 62}, "permittivity_at_633_nm": {"ε1": -8.9, "ε2": 16}, "dip_in_reflectance": {"wavelength_nm": 390, "reflectance_percent": 31}, "interband_ε2": {"0.5 eV": 6.6, "0.75 eV": 11, "1 eV": 67, "1.25 eV": 36, "1.5 eV": 25, "2 eV": 14, "3 eV": 7.4, "5 eV": 11}, "plasmonic_quality_−ε1/ε2_at_633_nm": 0.57, "colour_CIELAB": {"L*": 77, "a*": 4, "b*": 23, "C*": 24}, "sunlight_absorbed_by_an_opaque_piece_percent": 45, "daylight_through_a_10_nm_film_percent": 41, "width_of_hyperbolic_range_eV": 0.18, "absorption_of_a_small_sphere_in_water_um2_per_um3": {"400 to 700 nm": 23, "700 to 1350 nm": 4.3}, "mean_interband_ε2_from_800_to_2500_nm": 31}, "structure": {"cell": {"a": 4.096, "c": 7.502}, "sites": [["Ho", "2a", 0, 0, 0], ["Cu", "2c", "1/3", "2/3", 0.25], ["Si", "2d", "1/3", "2/3", 0.75]], "relaxed_in": "r²SCAN", "starting_structure": "a measured one from the Crystallography Open Database"}, "ground_state": {"method": "r²SCAN", "program": "our DFT code", "energy_above_hull_meV_per_atom": 0, "magnetic_order_without_4f_moments": "none"}, "notes_on_the_results": {"notes": ["The free electrons' plasma energy is 2.98 eV (3.3 across c and 2.2 along c). The plasmon is given for light polarised across c, where the crystal conducts best. That polarisation's ε₁ first rises through zero at 0.61 eV, but with an ε₂ of 7.4 that is too damped to count as a plasmon. The lowest zero that is sharp, or has little loss, is the plasmon at 15.41 eV.", "Up to 8 eV, the mean ε₂ of the transitions between bands has local peaks of 65 at 1.0 eV and 11 at 4.6 eV. For light polarised across c, the ε₂ of the transitions between bands is already over 1 at 0.3 eV, the lowest energy that is looked at, so no onset is given. A clear window, in which it stays under 1 just above the plasmon, is looked for only where the plasmon lies under 5 eV.", "At 633 nm, by axis, ε is −11 + 17i across c and −4.6 + 13i along c. Depending on the polarisation, it reflects 67% across c and 55% along c, a contrast of 12 points.", "Between 0.5 and 5 eV, a small sphere of it in water absorbs with its most prominent peak at 2.40 eV, where its cross-section for each volume is 34 μm² per μm³ and ε is −1.8 + 6.6i for the polarisation that absorbs most. By 5 eV that cross-section has risen further, to 48. The sphere's plasmon needs ε₁ near −3.5 and a small ε₂.", "From 0.37 eV to 0.55 eV the crystal is hyperbolic: ε₁ is negative for one polarisation and positive for another, and in both larger in size than ε₂. The loss matters least at 0.44 eV, where ε is −37 + 20i across c and 29 + 15i along c. Its lower end is set by the positive ε₁, and just beyond it ε is 15 + 16i along c. Its upper end is set by the negative ε₁, and just beyond it ε is −8.3 + 9.0i across c.", "The remaining notes are on the crystal's structure and ground state.", "Learned potentials relaxed some other structures of this formula and put them higher, and DFT didn't calculate them, so one may still be lower."]}, "run_times": {"this_property": ["Our DFT code, r²SCAN single point with independent-particle optics (6 atoms, 726 k-points, 43 empty bands): 10 min on 4 vCPUs (AMD EPYC)."]}}